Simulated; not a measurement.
{"formula": "CaSiO3", "space_group": "C2/c", "property": "refractive index and optical absorption", "method": {"name": "r²SCAN by independent particles, moved to HSE06's gap, without excitons, local fields, phonons or spin–orbit coupling", "program": "dft", "known_error": "In our tests on 54 crystals with direct gaps over 1.2 eV, it missed the refractive index measured below the gap by 3% on average, while Abbe numbers were about a quarter too high, and absorption near the edge was often only half the measured."}, "notes": ["The onsets share the error of HSE06's gap. In our tests on 19 crystals other than halides to which it gave over 6 eV, HSE06 missed the measured gap, mostly an edge of absorption, by 0.65 eV on average, and was usually too narrow.", "The remaining notes are on the crystal's structure and ground state.", "A real form can lie above another if it is made at high pressure or temperature. DFT can also misrank two forms, as r²SCAN puts rutile above anatase, and hcp Co above bcc.", "The gap in r²SCAN is typically 20 to 30% too narrow, by our tests."], "caution": "The crystal's structure or ground state is in some doubt; see the notes after the results.", "structure": {"cell": {"a": 11.806, "b": 6.846, "c": 10.513, "beta": 111.26}, "sites": [["Ca", "4c", 0.25, 0.25, 0], ["Ca", "8f", 0.0869, 0.2406, 0.499], ["Si", "4e", 0, 0.8407, 0.25], ["Si", "8f", 0.1281, 0.4528, 0.2447], ["O", "4e", 0, 0.358, 0.25], ["O", "8f", 0.0499, 0.0558, 0.8948], ["O", "8f", 0.1116, 0.3061, 0.7478], ["O", "8f", 0.1277, 0.4044, 0.096], ["O", "8f", 0.2293, 0.3989, 0.3877]], "relaxed_in": "r²SCAN", "starting_structure": "a measured one from the Crystallography Open Database"}, "values": {"refractive_index_at_long_wavelengths": 1.63, "electronic_permittivity": 2.65, "refractive_index_at_589_nm": 1.64, "refractive_index_at_589_nm_by_polarisation": {"along b": 1.63, "at 5° from a": 1.63, "nearly perpendicular to the ab plane": 1.66}, "birefringence_at_long_wavelengths": 0.033, "birefringence_at_589_nm": 0.035, "abbe_number": 67, "onset_of_direct_absorption_at_1_per_μm_eV": 7.25, "onset_above_band_gap_eV": 0.71, "onset_of_direct_absorption_at_10_per_μm_eV": 8.05, "direct_absorption_at_589_nm_per_μm": 0, "efficiency_of_an_ideal_solar_cell_0.5_μm_thick_by_direct_absorption_percent": 0.0}, "measured": ["Measured: refractive index 1.611 (pseudowollastonite, at 589 nm).", "Measured: refractive index 1.61 (pseudowollastonite, at 589 nm, in the basal plane).", "Measured on CaSiO3 (wollastonite, P-1): size of the birefringence 0.014 (at 589 nm, gamma minus alpha).", "Measured on CaSiO3 (wollastonite, P-1): size of the birefringence 0.014 (single crystal, at 589 nm)."], "ground_state": {"method": "r²SCAN", "program": "dft", "energy_above_hull_meV_per_atom": 17, "magnetic_order": "none"}, "notes_on_the_results": {"notes": ["Every transition is moved up by 1.09 eV, which makes the least direct gap 6.58 eV, as in HSE06. The band gap in HSE06 is 6.54 eV, and without phonons nothing is absorbed between the two.", "The transition across r²SCAN's least direct gap, at Γ, is weak: its Kane energy 2|p|²/m is 0.01 eV, as a mean over polarisations. The first transition at that point whose mean Kane energy is 1 eV or more lies 0.70 eV higher.", "Direct absorption that is under 1 per μm, but can still matter in a thick piece, begins at the least direct gap of 6.58 eV.", "Some polarisation reaches 1 per μm at 7.05 eV, and at 7.27 eV all of them do, a spread of 0.22 eV.", "Up to 14 eV, the mean ε₂, smoothed, has peaks of 3.8 at 10.1 eV and 2.8 at 12.2 eV.", "The remaining notes are on the crystal's structure and ground state.", "The crystal lies 17 meV per atom above another structure of this formula, a measured one (COD 9005777) in space group P-1."]}, "run_times": {"this_property": ["HSE06 single point with band energies (30 atoms, 15 k-points, bands at 1 k-point): 49 s on 16 vCPUs (AMD EPYC).", "r²SCAN single point with independent-particle optics, 2 runs (30 atoms, 48 k-points): 20 s (1 k-point for the optics, 85 empty bands) and 3.4 min (117 empty bands) on 16 vCPUs (AMD EPYC).", "Together these used 72 vCPU-minutes."]}}